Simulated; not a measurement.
{"formula": "C4H10Cl2N10Zn", "space_group": "C2/c", "property": "refractive index and optical absorption", "method": {"name": "r²SCAN+rVV10 by independent particles, moved to HSE06's gap, without excitons, local fields, phonons or spin–orbit coupling", "program": "dft", "known_error": "In our tests on three crystals of molecules or rare-gas atoms the refractive index was 6 to 9% too high, partly because their relaxed cells are denser than the measured ones."}, "notes": ["Local fields, which are strong in a molecule or a molecular ion, would lower the index most along its bonds, and can halve the birefringence.", "The onsets rest on HSE06's gap, which is too narrow in such crystals, and leave out excitons, which lower a real edge and so take back much of that error, or reverse it. In our two tests, that gap lay 0.3 and 0.4 eV above the measured edge of absorption.", "Coordinates of k are in the reciprocal axes of the conventional cell.", "The remaining notes are on the crystal's structure and ground state.", "In a crystal of molecules, the gap in r²SCAN+rVV10 was typically 35 to 45% narrower than by G₀W₀ in our tests."], "structure": {"cell": {"a": 13.178, "b": 9.514, "c": 10.856, "beta": 122.89}, "sites": [["Zn", "4e", 0, 0.1032, 0.25], ["C", "8f", 0.0289, 0.3517, 0.965], ["C", "8f", 0.1211, 0.2328, 0.5538], ["N", "8f", 0.0237, 0.2163, 0.4186], ["N", "8f", 0.071, 0.2918, 0.0912], ["N", "8f", 0.0901, 0.3196, 0.6287], ["N", "8f", 0.1644, 0.3703, 0.7713], ["N", "8f", 0.2308, 0.1798, 0.611], ["H", "8f", 0.0785, 0.4164, 0.9337], ["H", "8f", 0.1974, 0.2854, 0.8396], ["H", "8f", 0.2055, 0.313, 0.2783], ["H", "8f", 0.2348, 0.4217, 0.777], ["H", "8f", 0.2415, 0.108, 0.5501], ["Cl", "8f", 0.1683, 0.0328, 0.8475]], "relaxed_in": "r²SCAN+rVV10", "starting_structure": "a measured one from the Crystallography Open Database"}, "values": {"refractive_index_at_long_wavelengths": 1.69, "electronic_permittivity": 2.85, "refractive_index_at_589_nm": 1.71, "refractive_index_at_589_nm_by_polarisation": {"along b": 1.64, "at 20° from c": 1.68, "at 53° from a": 1.81}, "birefringence_at_long_wavelengths": 0.162, "birefringence_at_589_nm": 0.173, "abbe_number": 42, "onset_of_direct_absorption_at_1_per_μm_eV": 5.75, "onset_above_band_gap_eV": 0.02, "onset_of_direct_absorption_at_10_per_μm_eV": 5.75, "direct_absorption_at_589_nm_per_μm": 0, "efficiency_of_an_ideal_solar_cell_0.5_μm_thick_by_direct_absorption_percent": 0.0}, "ground_state": {"method": "r²SCAN+rVV10", "program": "dft", "energy_above_hull_meV_per_atom": 203, "magnetic_order": "none"}, "notes_on_the_results": {"notes": ["Every transition is moved up by 1.05 eV, which makes the least direct gap 5.75 eV, as in HSE06. That is also its band gap, to within 0.02 eV.", "The transition across r²SCAN+rVV10's least direct gap, at a point near k = (0, 0.55, 0), is weak: its Kane energy 2|p|²/m is 0.37 eV, as a mean over polarisations. The first transition at that point whose mean Kane energy is 1 eV or more lies 0.72 eV higher. But absorption is strong just above that gap, so the transition across the least direct gap doesn't describe the edge.", "The polarisations' onsets lie close together: their spread, from where one reaches 1 per μm to where all do, is 0.06 eV.", "Up to 13 eV, the mean ε₂, smoothed by 0.1 eV, has peaks of 1.7 at 5.9 eV, 2.7 at 6.9 eV and 2.9 at 8.8 eV."]}, "run_times": {"this_property": ["HSE06 single point with band energies (54 atoms, 12 k-points, bands at 4 k-points): 24 s on 16 vCPUs (AMD EPYC).", "r²SCAN+rVV10 single point with independent-particle optics (54 atoms, 36 k-points, 237 bands, k·p interpolation between the k-points): 36 s on 16 vCPUs (AMD EPYC).", "r²SCAN+rVV10 single point with independent-particle optics (54 atoms, 36 k-points, 1 k-point for the optics, 90 empty bands): 51 s on 16 vCPUs (Intel Xeon).", "Together these used 30 vCPU-minutes."]}}